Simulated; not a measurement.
{"material": "amorphous SiO₂/largely crystalline HfO₂ with an oxide layer of 75% In and 25% Lu", "family": "dipole layers between amorphous silica and largely crystalline hafnia", "design": {"dopant": "In", "codopant": "Lu", "share": 25}, "added_cations_1e14_per_cm2": {"In": 5.44, "Lu": 1.81}, "method": "Learned potentials made this structure. NEP89 quenched the two films, and PET-MAD relaxed them, and then, with every mass set to 25 u, melted the middle of the stack at 5000 K, held it at 3200 K for 4.5 ps, cooled it to 1400 K in 9 ps and then to 100 K, and relaxed it. r²SCAN at 500 eV (PAW, Γ point, dipole correction) then relaxed it for up to 12 steps, towards 0.12 eV/Å. Atoms tagged 0 stayed where the potentials put them, and those tagged 2 moved as one body. The undoped stacks' and crystalline oxides' values were calculated beforehand in the DFT code, with the same PAW files. A threshold shift is the vacuum step of a blank, which is the same stack with a layer of HfO₂, less this stack's.", "check_against_measurements": "This method missed its check: for six elements, differences between mean shifts were 0.32 V off, where 0.25 was allowed and predicting no change gives 0.44. That supports a large change's direction, and not its size. The other quantities are unchecked. No measured shift was compared for In. No measured shift was compared for Lu.", "limits": "There is no silicon channel, gate metal or fixed charge, and the layer was put at the interface by hand. The potentials have no explicit long-range electrostatics. PET-MAD's energies favour large dipoles more than r²SCAN's do, so it probably exaggerates differences between layers. The slab's free faces can set its gap. The melt's height is fixed by an assumed volume for each oxide, which the added thickness mostly repeats.", "note": "This is one small glass. Its step scatters from glass to glass by 0.6 to 1.2 V, depending on the layer, so only the mean of many is a prediction. A state's shares are as the DFT code divides it among the atoms, and another division would give other shares.", "zero_of_the_shifts": "The blank only adds HfO₂ to HfO₂, which should shift nothing, yet its vacuum step lies 0.26 ± 0.05 V from that of the stack with no layer, for an unknown cause. So the zero of these shifts is unsure by about that much, and those from the blank were mostly more negative than the measured ones. This layer's mean shift is negative from the blank and positive from the stack with no layer, so the calculation doesn't show which way it moves a threshold.", "threshold_shift_of_all_cells_V": {"mean": -0.205, "standard_error": 0.072, "cells": 127, "mean_from_the_stack_with_no_layer": 0.057}, "r2SCAN": {"vacuum_step_hafnia_less_silica_eV": -1.805, "slab_gap_eV": 3.203, "highest_filled_state_shares": {"O": 0.94, "Si": 0.01, "Hf": 0.02, "In": 0.02, "Lu": 0.01}, "lowest_empty_state_shares": {"O": 0.52, "Si": 0.02, "Hf": 0.08, "In": 0.37, "Lu": 0.02}, "threshold_shift_V": 0.466, "largest_force_left_eV_per_angstrom": 0.634, "dopants": {"In": {"effective_coordination_number": 4.65, "oxygen_bond_angstrom": 2.117, "share_of_its_oxygens_on_Si": 0.48, "share_of_its_oxygens_on_Hf": 0.74}, "Lu": {"effective_coordination_number": 5.5, "oxygen_bond_angstrom": 2.23, "share_of_its_oxygens_on_Si": 0.33, "share_of_its_oxygens_on_Hf": 0.75}}, "Si_O_Si_bridges": 39, "oxygens_on_one_Si": 18, "O_O_bonds": 0}, "structure_from_the_learned_potentials": {"cell_angstrom": [10.5, 10.5, 30.0], "elements": "O Si O O O O Si O O O Si O O O Si O O Si O Si O Si O O O Si O Si Si O Si Si O O O O Si O O O O O Si O O O O O Si Si Si Si O O O O O O O O Si O O Si Si Si O O Si O Si O Hf O O O Hf Hf Hf O O O Hf Hf O O O Hf Hf O O Hf O O O O Hf O O Hf Hf Hf O O O O O O Hf O Hf O O O O O Hf O Hf Hf O Hf O Hf O O O O O O Hf O Hf O O O O O Hf Hf O O O O In Lu Lu O O In O O O O In In O O O O In In O O", "tags": "10101111011001011011101010001011110111000010000100101010010000010110110022222221112212211212111112211222112221112121212121212121221122121211121111111111111111111111", "positions_angstrom": [[7.565, 2.371, 11.453], [9.276, 6.598, 9.208], [1.056, 10.205, 10.265], [2.996, 5.014, 5.49], [6.688, 6.742, 15.219], [6.397, 7.397, 11.966], [10.042, 4.67, 13.054], [0.859, 0.102, 12.78], [1.563, 6.036, 7.222], [8.331, 6.256, 10.502], [0.09, 0.494, 11.342], [9.256, 2.443, 7.775], [2.486, 1.594, 9.215], [5.568, 9.725, 13.998], [8.118, 1.306, 7.664], [9.018, 0.199, 11.071], [2.561, 6.046, 12.684], [5.619, 5.34, 8.762], [3.198, 0.595, 11.554], [2.582, 0.264, 10.098], [8.945, 3.51, 13.462], [3.418, 9.474, 7.745], [3.614, 3.735, 13.701], [8.483, 7.932, 8.689], [3.079, 9.012, 12.96], [4.455, 5.193, 6.193], [5.246, 6.572, 5.831], [1.819, 4.564, 6.558], [6.13, 9.707, 15.461], [4.248, 5.209, 7.851], [2.508, 0.049, 12.946], [0.777, 3.529, 10.689], [1.0, 4.19, 13.662], [10.271, 4.593, 11.412], [0.328, 7.123, 9.154], [0.56, 8.136, 15.1], [0.85, 9.094, 16.392], [2.255, 3.811, 11.329], [0.644, 3.569, 9.062], [4.739, 2.2, 7.908], [10.146, 8.079, 6.78], [4.772, 8.794, 7.169], [6.895, 6.047, 11.279], [6.522, 4.073, 8.242], [7.016, 1.912, 6.63], [3.622, 9.763, 9.347], [6.17, 6.789, 8.289], [6.327, 0.002, 11.136], [5.922, 2.996, 7.151], [5.887, 7.631, 6.916], [7.536, 0.927, 10.689], [8.675, 8.676, 7.264], [4.1, 4.229, 18.848], [8.685, 10.321, 7.312], [0.301, 2.068, 11.166], [0.257, 4.085, 6.455], [2.465, 3.141, 7.079], [9.577, 6.106, 13.584], [2.119, 8.528, 7.598], [7.323, 1.287, 9.079], [10.026, 3.853, 7.908], [3.101, 0.407, 7.012], [5.366, 3.873, 5.891], [5.271, 7.008, 15.926], [0.922, 7.451, 7.66], [7.481, 3.345, 12.746], [5.34, 8.628, 16.483], [9.201, 5.213, 8.309], [2.415, 4.461, 12.844], [5.668, 5.432, 10.346], [3.167, 1.871, 7.76], [7.318, 8.254, 6.426], [9.695, 2.436, 22.98], [8.34, 9.439, 24.44], [3.09, 5.935, 24.45], [8.34, 5.935, 24.442], [9.708, 5.934, 22.973], [7.039, 4.183, 24.079], [9.708, 9.437, 22.971], [9.37, 5.893, 20.894], [5.085, 5.862, 17.109], [6.846, 9.437, 20.586], [1.793, 7.685, 24.08], [7.045, 7.686, 24.072], [1.628, 2.577, 20.478], [8.282, 0.699, 22.49], [5.89, 2.438, 24.508], [0.217, 2.397, 19.052], [8.08, 7.608, 20.391], [3.032, 4.178, 22.499], [9.68, 4.234, 18.739], [1.785, 0.687, 24.087], [6.943, 2.439, 20.422], [4.209, 9.526, 20.803], [6.882, 5.841, 20.593], [3.87, 6.752, 15.181], [5.45, 9.321, 19.119], [0.638, 2.436, 24.51], [5.561, 4.183, 22.695], [4.641, 2.247, 14.488], [2.864, 4.168, 20.433], [4.456, 5.936, 22.978], [0.312, 4.183, 22.697], [5.9, 5.941, 24.5], [8.454, 2.36, 16.513], [9.466, 2.487, 20.818], [3.044, 7.688, 22.496], [5.56, 0.69, 22.695], [4.444, 2.437, 22.987], [6.402, 2.735, 13.79], [2.8, 0.615, 20.378], [4.137, 5.894, 20.863], [5.901, 9.434, 24.502], [4.064, 0.608, 18.704], [5.571, 7.687, 22.684], [9.249, 0.893, 18.793], [7.038, 0.688, 24.079], [10.008, 9.937, 16.84], [4.455, 9.437, 22.98], [8.152, 0.515, 16.95], [3.081, 2.438, 24.468], [2.771, 7.591, 20.407], [8.282, 4.177, 22.491], [8.203, 4.234, 20.368], [0.648, 5.939, 24.504], [9.357, 9.521, 20.85], [3.089, 9.439, 24.452], [1.615, 2.964, 17.665], [0.312, 0.69, 22.696], [3.031, 0.699, 22.501], [5.46, 5.97, 19.137], [1.708, 9.26, 20.482], [1.787, 4.183, 24.086], [8.332, 2.438, 24.459], [1.367, 0.637, 18.854], [0.322, 7.686, 22.687], [6.635, 7.65, 18.837], [8.295, 7.688, 22.486], [7.981, 0.683, 20.41], [0.24, 6.184, 18.149], [6.773, 0.432, 18.548], [0.648, 9.433, 24.503], [4.145, 2.406, 20.773], [1.54, 5.645, 16.833], [3.226, 4.618, 16.817], [5.452, 2.42, 18.935], [8.713, 7.294, 15.04], [1.697, 5.9, 19.798], [3.176, 0.979, 14.083], [0.054, 9.468, 19.104], [2.115, 10.047, 16.122], [7.078, 4.858, 12.357], [6.862, 4.281, 18.552], [6.083, 0.733, 16.037], [8.262, 4.281, 16.978], [2.635, 1.227, 17.093], [9.443, 7.655, 18.946], [7.751, 9.386, 15.638], [1.116, 8.136, 17.733], [4.114, 2.737, 16.401], [5.32, 9.067, 12.125], [2.28, 7.431, 14.097], [9.216, 6.024, 16.686], [4.108, 7.681, 18.967]]}, "structure_after_r2SCAN": {"cell_angstrom": [10.5, 10.5, 30.0], "elements": "O Si O O O O Si O O O Si O O O Si O O Si O Si O Si O O O Si O Si Si O Si Si O O O O Si O O O O O Si O O O O O Si Si Si Si O O O O O O O O Si O O Si Si Si O O Si O Si O Hf O O O Hf Hf Hf O O O Hf Hf O O O Hf Hf O O Hf O O O O Hf O O Hf Hf Hf O O O O O O Hf O Hf O O O O O Hf O Hf Hf O Hf O Hf O O O O O O Hf O Hf O O O O O Hf Hf O O O O In Lu Lu O O In O O O O In In O O O O In In O O", "tags": "10101111011001011011101010001011110111000010000100101010010000010110110022222221112212211212111112211222112221112121212121212121221122121211121111111111111111111111", "positions_angstrom": [[7.65, 2.23, 11.523], [9.276, 6.598, 9.208], [1.04, 10.101, 10.147], [2.996, 5.014, 5.49], [7.032, 6.448, 15.116], [6.428, 7.415, 11.927], [10.014, 4.608, 12.98], [0.731, -0.104, 12.664], [1.563, 6.036, 7.222], [8.34, 6.244, 10.494], [-0.005, 0.296, 11.214], [9.256, 2.443, 7.775], [2.486, 1.594, 9.215], [5.401, 10.083, 13.779], [8.118, 1.306, 7.664], [8.925, -0.023, 10.979], [2.634, 5.691, 12.506], [5.619, 5.34, 8.762], [3.065, 0.616, 11.547], [2.541, 0.247, 10.066], [8.841, 3.567, 13.586], [3.418, 9.474, 7.745], [3.493, 3.507, 13.912], [8.483, 7.932, 8.689], [3.055, 8.926, 12.684], [4.455, 5.193, 6.193], [5.246, 6.572, 5.831], [1.819, 4.564, 6.558], [6.191, 9.643, 15.108], [4.248, 5.209, 7.851], [2.375, -0.076, 12.866], [0.725, 3.316, 10.666], [0.905, 4.09, 13.668], [10.198, 4.358, 11.373], [0.328, 7.123, 9.154], [0.743, 7.647, 14.745], [1.028, 8.582, 16.035], [2.158, 3.405, 11.436], [0.644, 3.569, 9.062], [4.739, 2.2, 7.908], [10.146, 8.079, 6.78], [4.772, 8.794, 7.169], [6.9, 6.042, 11.248], [6.522, 4.073, 8.242], [7.016, 1.912, 6.63], [3.622, 9.763, 9.347], [6.17, 6.789, 8.289], [6.227, -0.018, 11.102], [5.922, 2.996, 7.151], [5.887, 7.631, 6.916], [7.502, 0.834, 10.665], [8.675, 8.676, 7.264], [4.194, 3.862, 18.248], [8.685, 10.321, 7.312], [0.117, 1.868, 10.996], [0.257, 4.085, 6.455], [2.465, 3.141, 7.079], [9.565, 6.107, 13.212], [2.119, 8.528, 7.598], [7.323, 1.287, 9.079], [10.026, 3.853, 7.908], [3.101, 0.407, 7.012], [5.366, 3.873, 5.891], [5.51, 6.831, 15.422], [0.922, 7.451, 7.66], [7.46, 3.312, 12.707], [5.544, 8.485, 16.097], [9.201, 5.213, 8.309], [2.371, 4.16, 12.89], [5.636, 5.458, 10.342], [3.167, 1.871, 7.76], [7.318, 8.254, 6.426], [9.767, 2.035, 22.404], [8.412, 9.039, 23.865], [3.162, 5.535, 23.875], [8.412, 5.535, 23.866], [9.78, 5.534, 22.398], [7.111, 3.783, 23.504], [9.78, 9.036, 22.396], [9.436, 5.488, 20.32], [4.902, 5.662, 16.416], [6.927, 9.022, 20.045], [1.865, 7.285, 23.504], [7.117, 7.286, 23.496], [1.72, 2.252, 19.796], [8.354, 0.299, 21.914], [5.962, 2.037, 23.932], [0.291, 2.02, 18.418], [8.139, 7.178, 19.809], [3.104, 3.778, 21.923], [9.798, 3.856, 18.179], [1.857, 0.287, 23.512], [7.056, 2.061, 19.749], [4.299, 9.126, 20.246], [6.949, 5.391, 19.924], [4.544, 7.131, 14.164], [5.557, 8.929, 18.554], [0.71, 2.035, 23.934], [5.633, 3.783, 22.12], [4.843, 1.669, 14.305], [2.992, 3.804, 19.862], [4.528, 5.536, 22.402], [0.384, 3.783, 22.121], [5.972, 5.54, 23.924], [8.89, 1.984, 16.166], [9.56, 2.075, 20.226], [3.116, 7.288, 21.92], [5.632, 0.289, 22.12], [4.516, 2.037, 22.411], [6.355, 2.739, 13.738], [2.939, 0.239, 19.796], [4.252, 5.522, 20.273], [5.973, 9.034, 23.926], [4.204, 0.165, 18.145], [5.643, 7.287, 22.108], [9.44, 0.4, 18.297], [7.11, 0.288, 23.503], [10.096, 9.367, 16.291], [4.527, 9.037, 22.404], [8.411, 0.18, 16.492], [3.153, 2.038, 23.892], [2.871, 7.22, 19.831], [8.354, 3.776, 21.916], [8.287, 3.826, 19.749], [0.72, 5.539, 23.928], [9.419, 9.105, 20.323], [3.161, 9.038, 23.876], [1.652, 2.545, 16.949], [0.384, 0.29, 22.121], [3.103, 0.299, 21.925], [5.518, 5.575, 18.457], [1.819, 8.904, 20.009], [1.859, 3.782, 23.511], [8.404, 2.037, 23.883], [1.494, 0.24, 18.278], [0.394, 7.286, 22.111], [6.734, 7.245, 18.238], [8.367, 7.288, 21.91], [8.065, 0.281, 19.856], [0.368, 5.755, 17.679], [6.978, -0.022, 18.006], [0.72, 9.033, 23.927], [4.236, 2.008, 20.189], [1.796, 5.389, 16.419], [3.21, 4.02, 16.122], [5.524, 2.028, 18.247], [8.964, 7.23, 14.792], [1.792, 5.494, 19.331], [2.934, 0.841, 14.078], [0.181, 9.058, 18.685], [2.326, 9.443, 15.709], [7.065, 4.791, 12.252], [6.947, 3.917, 17.789], [6.274, 0.654, 15.737], [8.379, 3.967, 16.234], [2.655, 0.773, 16.48], [9.538, 7.258, 18.402], [7.78, 9.276, 14.982], [1.295, 7.72, 17.412], [4.315, 2.186, 16.151], [5.19, 8.981, 11.999], [2.52, 7.19, 13.791], [9.501, 5.642, 16.154], [4.216, 7.315, 18.408]]}, "run_times": ["melt and quench of 2 cells with the learned potential PET-MAD, 64 runs (164 atoms): 2,206 to 5,253 s each on 4 vCPUs (AMD EPYC, Intel Xeon).", "r²SCAN relaxation, 128 runs (164 atoms): 121 to 874 s each on 16 vCPUs (AMD EPYC, Intel Xeon).", "HSE06 single point, 4 runs (164 atoms): 380 to 559 s each on 16 vCPUs (AMD EPYC)."]}